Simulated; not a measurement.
{"material": "amorphous Al₁O₁.₂₉N₀.₁₄ on monolayer WSe₂", "family": "amorphous insulators on monolayer channels", "design": {"channel": "WSe2", "host": "Al", "guest": null, "share": 0.5, "nitrogen": 0.1}, "what": "one periodic stack of amorphous Al₁O₁.₂₉N₀.₁₄ and monolayer WSe₂, with two interfaces", "formula": "Al61W12H8N9O82Se24", "method": "A stack is periodic, with one perfect trigonal prismatic sheet of 12 formula units between the two faces of a film of the insulator. The film was melted and quenched alone by the learned potential PET-MAD, with every mass set to 25 u, and four hydrogens on each face, which extra anions balance (two H₂O in an oxide). Restraints kept it within 21 Å, the anions apart, and each hydrogen on an anion near its face. That potential, with D3's dispersion, laid the sheet on the film and set the stack's height. Then r²SCAN+rVV10 relaxed its atoms for up to about eight steps at Γ, and r²SCAN at one other k-point lined up the sheet and the film's middle by the potentials at their atoms. The insulator's edges are medians over 6 cells of the glass alone, which PET-MAD quenched and r²SCAN relaxed. They are from PBE0 with 1/ε∞ of exact exchange, in one snapshot of PET-MAD's zero-point and 300 K vibrations. The sheet is cut from the 2H crystal, as r²SCAN+rVV10 relaxes that. Its edges are the free sheet's in HSE06, each moved as spin–orbit coupling moves r²SCAN's. The code is our DFT code, but for the crystal, the spin–orbit shifts and the glass's ε∞, which are VASP's.", "check_against_measurements": {"summary": "This method failed its check, against 20 barriers for holes by photoemission on MoS₂ and WS₂ of one or more layers. A change of insulator was 1.31 eV off (root mean square), where 0.5 was allowed and predicting no change gives 1.28. The values were 1.0 eV off, and the worst, one each of TiO₂ and ZnO, 2.5 eV. Three changes of channel on silica were 0.95 eV off, against 0.57. Six conduction edges by internal photoemission were from 0.4 eV too low to 1.4 eV too high. These figures are from before hydrogen was tethered to the anions in the melt. The channel's gap, which the barrier for electrons subtracts, is unchecked, as are the density, the permittivity and the bonds.", "properties": {}}, "caveats": ["The barriers rest on the dipoles of the film's faces, which the potential and the assumed amount of hydrogen set, and the standard errors leave that out. The potential feels no long-range field, and nothing keeps a film unpolarised. So a stack's barriers are for the film's middle, between faces whose own can differ by 2 eV. An insulator that is grown on a sheet may meet it quite differently, and its screening of the sheet's gap isn't included.", "A stack has a gap if r²SCAN gives it over 0.3 eV at its one k-point. The others are averaged in, and the mean is unsound if they are the majority.", "By our own rule, a cell is partly crystallised if its cations' strongest Bragg peak is over half a perfect crystal's. Glassy ones have 0.15 to 0.4 of it, and some lie between.", "The hybrid's gaps of these glasses can miss those of real films by about 2 eV either way. Silica's is 9.9 eV against a measured 8.9 (Afanas'ev and Stesmans, 2000).", "The quick quench leaves defects in some films, such as molecules of water, or silicon with under four anions."], "this_stack": {"electron_barrier_ev": 1.154, "hole_barrier_ev": 3.56, "r2scan_gap_at_one_k_point_ev": 2.236}, "mean_of_all_stacks": {"electron_barrier_ev": 1.203, "hole_barrier_ev": 3.514, "percent_with_a_gap": 100.0}, "partly_crystallised": false, "strongest_bragg_peak_of_the_cations": 0.18, "closest_pair_across_without_hydrogen": {"atoms": "Se–O", "angstrom": 2.84}, "hydrogens_on_no_anion": 0, "quench_ps": 13.8, "structure_from_learned_potential": {"lattice_angstrom": [[11.424, 0.0, 0.0], [-5.712, 9.894, 0.0], [0.0, 0.0, 23.401]], "sites_fractional": [["W", 0.1666, 0.6848, 0.0688], ["Se", 0.8323, 0.3502, 0.9976], ["Se", 0.8336, 0.3515, 0.1397], ["W", 0.3335, 0.0168, 0.0703], ["Se", 0.0007, 0.6855, 0.9979], ["Se", 0.0006, 0.684, 0.1406], ["W", 0.167, 0.1851, 0.07], ["Se", 0.835, 0.8518, 0.9983], ["Se", 0.8345, 0.8518, 0.1409], ["W", 0.3348, 0.5202, 0.0703], ["Se", 0.0013, 0.1835, 0.9979], ["Se", 0.9997, 0.1857, 0.1404], ["W", 0.5016, 0.8519, 0.0701], ["Se", 0.1683, 0.5179, 0.9979], ["Se", 0.1642, 0.5172, 0.1384], ["W", 0.5007, 0.3524, 0.0703], ["Se", 0.1677, 0.0183, 0.9992], ["Se", 0.167, 0.0178, 0.1412], ["W", 0.6688, 0.6857, 0.0696], ["Se", 0.3341, 0.3543, 0.0005], ["Se", 0.3339, 0.3526, 0.1414], ["W", 0.834, 0.0179, 0.0696], ["Se", 0.5011, 0.6854, 0.9987], ["Se", 0.5032, 0.686, 0.1409], ["W", 0.6674, 0.1837, 0.0698], ["Se", 0.3355, 0.8517, 0.9989], ["Se", 0.3327, 0.8492, 0.1408], ["W", 0.8349, 0.5186, 0.0692], ["Se", 0.4995, 0.1846, 0.9997], ["Se", 0.501, 0.1845, 0.141], ["W", 0.0006, 0.8509, 0.0698], ["Se", 0.6671, 0.5175, 0.9988], ["Se", 0.6689, 0.519, 0.1404], ["W", 0.999, 0.3502, 0.0681], ["Se", 0.6676, 0.0174, 0.9987], ["Se", 0.6678, 0.0181, 0.1412], ["O", 0.8743, 0.3863, 0.3655], ["O", 0.4221, 0.1242, 0.3064], ["O", 0.3017, 0.7999, 0.7948], ["Al", 0.2984, 0.725, 0.7296], ["O", 0.2343, 0.802, 0.6806], ["O", 0.9226, 0.4456, 0.5645], ["Al", 0.6662, 0.791, 0.3405], ["O", 0.7828, 0.2621, 0.8032], ["O", 0.0983, 0.1117, 0.3262], ["Al", 0.1796, 0.5167, 0.3046], ["Al", 0.1621, 0.6007, 0.4755], ["N", 0.5376, 0.5462, 0.8633], ["Al", 0.0236, 0.6149, 0.5817], ["O", 0.3165, 0.2277, 0.3677], ["Al", 0.562, 0.5367, 0.5963], ["Al", 0.275, 0.0556, 0.4632], ["Al", 0.4687, 0.2894, 0.3314], ["O", 0.5874, 0.0096, 0.6706], ["O", 0.9311, 0.906, 0.3886], ["O", 0.2422, 0.3222, 0.6944], ["N", 0.1074, 0.8491, 0.3142], ["O", 0.7177, 0.5543, 0.562], ["Al", 0.7083, 0.5337, 0.3226], ["O", 0.8618, 0.6185, 0.3727], ["Al", 0.4909, 0.6783, 0.8323], ["O", 0.7794, 0.4566, 0.4676], ["O", 0.0473, 0.6391, 0.8444], ["O", 0.4976, 0.4526, 0.4631], ["O", 0.1482, 0.9138, 0.6195], ["O", 0.6805, 0.8192, 0.6491], ["Al", 0.9292, 0.7789, 0.344], ["O", 0.589, 0.2905, 0.5212], ["O", 0.5055, 0.0287, 0.7724], ["Al", 0.4591, 0.15, 0.7513], ["O", 0.5115, 0.6979, 0.3048], ["O", 0.0827, 0.9714, 0.4882], ["Al", 0.7621, 0.9478, 0.8239], ["O", 0.9914, 0.2752, 0.7462], ["O", 0.3226, 0.2248, 0.9024], ["O", 0.8664, 0.0315, 0.4753], ["Al", 0.5861, 0.9421, 0.7418], ["O", 0.6966, 0.3612, 0.62], ["O", 0.1214, 0.9438, 0.8331], ["N", 0.0137, 0.4228, 0.2647], ["O", 0.4338, 0.5793, 0.6375], ["Al", 0.7376, 0.0613, 0.5009], ["O", 0.3073, 0.5801, 0.2486], ["O", 0.6115, 0.2487, 0.714], ["O", 0.2593, 0.3565, 0.8071], ["Al", 0.5594, 0.6718, 0.6928], ["O", 0.317, 0.0819, 0.7056], ["O", 0.4689, 0.772, 0.7128], ["Al", 0.1334, 0.3939, 0.7061], ["Al", 0.0799, 0.4203, 0.5579], ["O", 0.2514, 0.4198, 0.3327], ["O", 0.7139, 0.2142, 0.2726], ["O", 0.2681, 0.456, 0.546], ["O", 0.5666, 0.7307, 0.4104], ["Al", 0.9251, 0.5891, 0.7859], ["Al", 0.93, 0.0429, 0.3513], ["Al", 0.4571, 0.9362, 0.8381], ["Al", 0.7844, 0.3006, 0.7317], ["Al", 0.9921, 0.9004, 0.7782], ["Al", 0.3283, 0.3509, 0.5054], ["O", 0.8247, 0.8283, 0.8147], ["O", 0.5418, 0.6498, 0.538], ["O", 0.9645, 0.2018, 0.3831], ["Al", 0.4045, 0.7312, 0.4034], ["O", 0.3381, 0.6623, 0.4715], ["O", 0.9999, 0.7173, 0.5323], ["O", 0.2042, 0.5445, 0.7456], ["Al", 0.5989, 0.9037, 0.6202], ["O", 0.9487, 0.6433, 0.6423], ["Al", 0.9356, 0.1043, 0.7281], ["O", 0.1285, 0.4148, 0.6329], ["N", 0.4557, 0.0847, 0.6009], ["O", 0.0629, 0.4269, 0.4762], ["Al", 0.1126, 0.894, 0.5462], ["Al", 0.7517, 0.4123, 0.5452], ["O", 0.6143, 0.3888, 0.3733], ["Al", 0.2986, 0.4067, 0.6242], ["Al", 0.8776, 0.1684, 0.6117], ["O", 0.8091, 0.2345, 0.6626], ["O", 0.0871, 0.658, 0.4254], ["Al", 0.7719, 0.5113, 0.6641], ["O", 0.3238, 0.9535, 0.872], ["O", 0.928, 0.0728, 0.6535], ["O", 0.4589, 0.1587, 0.4358], ["O", 0.7565, 0.7133, 0.3163], ["O", 0.8862, 0.1009, 0.8502], ["Al", 0.4066, 0.5202, 0.2877], ["Al", 0.5608, 0.0844, 0.2976], ["O", 0.9405, 0.8559, 0.6992], ["O", 0.2782, 0.93, 0.5142], ["Al", 0.4447, 0.2288, 0.5653], ["Al", 0.2081, 0.4788, 0.8205], ["Al", 0.2432, 0.2206, 0.754], ["Al", 0.6238, 0.1821, 0.6458], ["Al", 0.3958, 0.752, 0.2814], ["Al", 0.207, 0.8012, 0.3748], ["N", 0.3795, 0.2156, 0.7987], ["N", 0.512, 0.4414, 0.2849], ["O", 0.9829, 0.2391, 0.5509], ["O", 0.5735, 0.649, 0.7667], ["Al", 0.3824, 0.6472, 0.5482], ["Al", 0.6932, 0.6429, 0.8145], ["Al", 0.0592, 0.7948, 0.681], ["O", 0.222, 0.9626, 0.3996], ["O", 0.3125, 0.1863, 0.5124], ["N", 0.5758, 0.8655, 0.8294], ["Al", 0.3116, 0.9779, 0.6514], ["O", 0.7663, 0.9975, 0.749], ["N", 0.2659, 0.6796, 0.3428], ["O", 0.3911, 0.8793, 0.4032], ["Al", 0.8404, 0.7093, 0.5389], ["O", 0.6364, 0.1046, 0.3713], ["Al", 0.1851, 0.2658, 0.3737], ["Al", 0.1739, 0.817, 0.8278], ["O", 0.5953, 0.1057, 0.875], ["Al", 0.8329, 0.3781, 0.2884], ["O", 0.1749, 0.2782, 0.4509], ["O", 0.8143, 0.2143, 0.4628], ["Al", 0.5113, 0.0429, 0.4237], ["O", 0.7782, 0.5601, 0.8138], ["O", 0.3297, 0.6133, 0.8557], ["N", 0.4165, 0.3653, 0.5867], ["O", 0.5619, 0.0029, 0.4895], ["Al", 0.8621, 0.8943, 0.6432], ["Al", 0.906, 0.5226, 0.4145], ["O", 0.4791, 0.921, 0.2714], ["O", 0.0659, 0.0812, 0.7579], ["O", 0.9007, 0.8589, 0.5762], ["O", 0.7894, 0.4952, 0.2699], ["Al", 0.9178, 0.9149, 0.4634], ["Al", 0.2834, 0.0855, 0.8587], ["O", 0.8608, 0.4791, 0.7243], ["Al", 0.2251, 0.0486, 0.3355], ["O", 0.6543, 0.575, 0.6662], ["O", 0.765, 0.962, 0.3294], ["Al", 0.394, 0.354, 0.849], ["O", 0.1736, 0.6202, 0.5543], ["O", 0.0509, 0.4102, 0.8515], ["O", 0.4505, 0.8216, 0.5759], ["Al", 0.926, 0.2582, 0.8256], ["Al", 0.9971, 0.2424, 0.4691], ["O", 0.0402, 0.7607, 0.76], ["Al", 0.5955, 0.6385, 0.4682], ["Al", 0.5855, 0.3486, 0.4496], ["O", 0.7274, 0.0391, 0.5759], ["Al", 0.4339, 0.9589, 0.5443], ["Al", 0.8102, 0.2171, 0.3876], ["O", 0.7795, 0.7417, 0.4749], ["H", 0.006, 0.3342, 0.2505], ["H", 0.5386, 0.4334, 0.244], ["H", 0.1057, 0.8144, 0.2738], ["H", 0.0337, 0.4759, 0.2271], ["H", 0.5748, 0.154, 0.9035], ["H", 0.0582, 0.5651, 0.8609], ["H", 0.5582, 0.5527, 0.9061], ["H", 0.6665, 0.1721, 0.8471]]}, "structure_after_r2scan": {"lattice_angstrom": [[11.424, 0.0, 0.0], [-5.712, 9.894, 0.0], [0.0, 0.0, 23.401]], "sites_fractional": [["W", 0.1707, 0.7134, 0.0687], ["Se", 0.8371, 0.3783, 0.9973], ["Se", 0.8385, 0.3789, 0.1401], ["W", 0.3383, 0.0457, 0.07], ["Se", 0.0044, 0.7135, 0.9976], ["Se", 0.0049, 0.712, 0.1413], ["W", 0.1722, 0.2132, 0.0696], ["Se", 0.8386, 0.8795, 0.9983], ["Se", 0.8386, 0.8796, 0.1417], ["W", 0.3388, 0.5475, 0.07], ["Se", 0.0055, 0.2114, 0.9974], ["Se", 0.0055, 0.2136, 0.1407], ["W", 0.5061, 0.8797, 0.0705], ["Se", 0.1723, 0.5466, 0.9972], ["Se", 0.1692, 0.5464, 0.1386], ["W", 0.5048, 0.3797, 0.07], ["Se", 0.1709, 0.045, 0.9989], ["Se", 0.1718, 0.0462, 0.1413], ["W", 0.6724, 0.7134, 0.07], ["Se", 0.3384, 0.3815, 0.999], ["Se", 0.3382, 0.3804, 0.1414], ["W", 0.839, 0.046, 0.0699], ["Se", 0.5057, 0.7136, 0.9985], ["Se", 0.5061, 0.7133, 0.1415], ["W", 0.6717, 0.2117, 0.0699], ["Se", 0.3403, 0.8797, 0.9988], ["Se", 0.337, 0.878, 0.1411], ["W", 0.8392, 0.546, 0.0694], ["Se", 0.5048, 0.2127, 0.999], ["Se", 0.5054, 0.2125, 0.1415], ["W", 0.0045, 0.8787, 0.0701], ["Se", 0.6723, 0.5463, 0.999], ["Se", 0.6732, 0.5466, 0.1411], ["W", 0.0042, 0.3784, 0.0681], ["Se", 0.6727, 0.0449, 0.9989], ["Se", 0.6726, 0.0463, 0.1418], ["O", 0.8733, 0.3787, 0.3651], ["O", 0.4219, 0.1149, 0.3061], ["O", 0.2997, 0.7972, 0.7942], ["Al", 0.2953, 0.7188, 0.7299], ["O", 0.2291, 0.7895, 0.6792], ["O", 0.9213, 0.4392, 0.5647], ["Al", 0.6669, 0.7839, 0.3399], ["O", 0.7801, 0.2565, 0.8039], ["O", 0.0988, 0.1039, 0.3266], ["Al", 0.1811, 0.5085, 0.305], ["Al", 0.1619, 0.5941, 0.4756], ["N", 0.5365, 0.5438, 0.8632], ["Al", 0.0226, 0.6085, 0.5825], ["O", 0.3176, 0.2187, 0.3681], ["Al", 0.5612, 0.53, 0.596], ["Al", 0.2766, 0.0498, 0.4622], ["Al", 0.4694, 0.2805, 0.3311], ["O", 0.5835, 0.0029, 0.6713], ["O", 0.9319, 0.8992, 0.3889], ["O", 0.2395, 0.318, 0.695], ["N", 0.1082, 0.8412, 0.3137], ["O", 0.7161, 0.5471, 0.5615], ["Al", 0.7089, 0.5266, 0.3221], ["O", 0.8619, 0.6111, 0.3729], ["Al", 0.488, 0.6741, 0.8318], ["O", 0.7788, 0.4486, 0.4674], ["O", 0.0461, 0.6392, 0.8453], ["O", 0.4969, 0.4459, 0.463], ["O", 0.1479, 0.9058, 0.6181], ["O", 0.6787, 0.8143, 0.6497], ["Al", 0.93, 0.7716, 0.3442], ["O", 0.5875, 0.2842, 0.5212], ["O", 0.5059, 0.0258, 0.7734], ["Al", 0.4556, 0.1436, 0.7511], ["O", 0.5136, 0.6892, 0.3037], ["O", 0.0826, 0.9639, 0.488], ["Al", 0.7597, 0.9428, 0.8246], ["O", 0.9888, 0.2708, 0.7465], ["O", 0.3237, 0.224, 0.9026], ["O", 0.8674, 0.0261, 0.4755], ["Al", 0.583, 0.9362, 0.7429], ["O", 0.6946, 0.3544, 0.6199], ["O", 0.1193, 0.9414, 0.8322], ["N", 0.014, 0.4093, 0.2658], ["O", 0.432, 0.5743, 0.6368], ["Al", 0.7389, 0.0562, 0.5011], ["O", 0.3077, 0.5716, 0.2486], ["O", 0.6093, 0.2434, 0.7141], ["O", 0.2566, 0.3544, 0.8082], ["Al", 0.5567, 0.6662, 0.6926], ["O", 0.3147, 0.0644, 0.706], ["O", 0.4659, 0.7658, 0.7133], ["Al", 0.1302, 0.3895, 0.7061], ["Al", 0.0785, 0.4141, 0.5577], ["O", 0.2537, 0.4115, 0.3326], ["O", 0.7132, 0.2082, 0.2715], ["O", 0.2669, 0.4491, 0.546], ["O", 0.566, 0.7226, 0.4099], ["Al", 0.9247, 0.5844, 0.7861], ["Al", 0.9308, 0.036, 0.3512], ["Al", 0.4553, 0.9328, 0.8386], ["Al", 0.782, 0.2943, 0.7324], ["Al", 0.9899, 0.8964, 0.7778], ["Al", 0.3278, 0.3437, 0.5057], ["O", 0.8222, 0.8233, 0.8141], ["O", 0.5413, 0.6421, 0.5378], ["O", 0.9645, 0.1949, 0.3829], ["Al", 0.4036, 0.7231, 0.4034], ["O", 0.3379, 0.6554, 0.4718], ["O", 0.9988, 0.7105, 0.5327], ["O", 0.1992, 0.539, 0.7463], ["Al", 0.5972, 0.8985, 0.6209], ["O", 0.945, 0.6366, 0.6423], ["Al", 0.932, 0.1, 0.7282], ["O", 0.1265, 0.409, 0.6327], ["N", 0.4553, 0.0775, 0.6002], ["O", 0.0628, 0.42, 0.4763], ["Al", 0.116, 0.8865, 0.5447], ["Al", 0.7505, 0.4055, 0.5451], ["O", 0.614, 0.3822, 0.3733], ["Al", 0.2971, 0.4006, 0.6243], ["Al", 0.8761, 0.1633, 0.6119], ["O", 0.8067, 0.2277, 0.6632], ["O", 0.0865, 0.6502, 0.4253], ["Al", 0.7694, 0.5037, 0.6645], ["O", 0.3214, 0.9514, 0.8713], ["O", 0.9263, 0.0678, 0.6537], ["O", 0.4606, 0.1517, 0.4353], ["O", 0.7576, 0.7063, 0.3162], ["O", 0.8835, 0.0956, 0.851], ["Al", 0.4077, 0.5119, 0.2867], ["Al", 0.5616, 0.0764, 0.2966], ["O", 0.9409, 0.8526, 0.6988], ["O", 0.2799, 0.923, 0.513], ["Al", 0.4435, 0.2219, 0.5654], ["Al", 0.2035, 0.4754, 0.8216], ["Al", 0.238, 0.2204, 0.7562], ["Al", 0.6214, 0.1753, 0.6462], ["Al", 0.3974, 0.743, 0.281], ["Al", 0.2083, 0.7937, 0.3741], ["N", 0.3762, 0.2133, 0.7976], ["N", 0.5132, 0.4327, 0.2843], ["O", 0.9817, 0.2327, 0.551], ["O", 0.5705, 0.6425, 0.7663], ["Al", 0.3826, 0.64, 0.5487], ["Al", 0.6911, 0.638, 0.8141], ["Al", 0.0573, 0.789, 0.6807], ["O", 0.2219, 0.9543, 0.3993], ["O", 0.313, 0.1794, 0.5116], ["N", 0.5732, 0.8615, 0.8293], ["Al", 0.3112, 0.9664, 0.6505], ["O", 0.7636, 0.9927, 0.7494], ["N", 0.2674, 0.6723, 0.3426], ["O", 0.3922, 0.8722, 0.4029], ["Al", 0.8394, 0.703, 0.5395], ["O", 0.6374, 0.0976, 0.3705], ["Al", 0.1869, 0.2579, 0.3737], ["Al", 0.1731, 0.8162, 0.8272], ["O", 0.5913, 0.1037, 0.8761], ["Al", 0.8337, 0.3716, 0.2874], ["O", 0.1745, 0.2707, 0.4508], ["O", 0.815, 0.2083, 0.4626], ["Al", 0.5123, 0.0356, 0.4227], ["O", 0.776, 0.5551, 0.8119], ["O", 0.3273, 0.6105, 0.8555], ["N", 0.4145, 0.3582, 0.5868], ["O", 0.5636, 0.9965, 0.4888], ["Al", 0.8603, 0.8892, 0.6432], ["Al", 0.9055, 0.5148, 0.4145], ["O", 0.4802, 0.9121, 0.2712], ["O", 0.0627, 0.078, 0.758], ["O", 0.8951, 0.8516, 0.5763], ["O", 0.7926, 0.4905, 0.2698], ["Al", 0.9177, 0.9084, 0.4636], ["Al", 0.2809, 0.0839, 0.8585], ["O", 0.8602, 0.4729, 0.7247], ["Al", 0.2254, 0.0399, 0.335], ["O", 0.6521, 0.5684, 0.6658], ["O", 0.7659, 0.9552, 0.3294], ["Al", 0.3931, 0.3522, 0.8492], ["O", 0.1717, 0.613, 0.5543], ["O", 0.047, 0.4046, 0.8527], ["O", 0.4502, 0.8152, 0.5757], ["Al", 0.9229, 0.2529, 0.827], ["Al", 0.9975, 0.2357, 0.4689], ["O", 0.0387, 0.7556, 0.7596], ["Al", 0.5956, 0.6313, 0.468], ["Al", 0.5857, 0.3416, 0.4494], ["O", 0.7254, 0.0344, 0.5763], ["Al", 0.4355, 0.9529, 0.5432], ["Al", 0.8106, 0.2101, 0.3873], ["O", 0.7793, 0.7354, 0.475], ["H", 0.0033, 0.3164, 0.2572], ["H", 0.5387, 0.4241, 0.2433], ["H", 0.1041, 0.8064, 0.2732], ["H", 0.0359, 0.4534, 0.2261], ["H", 0.5658, 0.1536, 0.9017], ["H", 0.0564, 0.5702, 0.8659], ["H", 0.5556, 0.549, 0.9059], ["H", 0.6631, 0.169, 0.8482]]}, "definitions": "The barrier for holes is the channel's valence edge less the insulator's, and that for electrons is the insulator's conduction edge less the channel's. By our own rule, the glass's valence edge passes over one filled level for every 20 anions, which in oxides usually puts it 0.2 to 0.7 eV under the highest, and with nitrogen can put it further. Its conduction edge passes over up to as many empty levels that are spread over fewer than ten atoms.", "run_times": ["r²SCAN and HSE06 on the channel in our DFT code, 2 runs (3 to 12 atoms): 24 to 45 s each on 16 vCPUs (AMD EPYC, Intel Xeon).", "melt, quench and vibrations of the glass with PET-MAD, 6 runs (124 atoms): 1,336 to 3,092 s each on 4 vCPUs (AMD EPYC, Intel Xeon).", "r²SCAN relaxation of the glass in our DFT code, 6 runs (124 atoms): 96 to 401 s each on 16 vCPUs (AMD EPYC, Intel Xeon).", "levels of the glass in our DFT code, once with HSE06 and twice with dielectric-dependent PBE0, 6 runs (124 atoms): 102 to 258 s each on 16 vCPUs (AMD EPYC, Intel Xeon).", "melt and quench of the film with PET-MAD, 16 runs (160 atoms): 1,714 to 3,637 s each on 4 vCPUs (AMD EPYC).", "relaxation of the sheet on the film with PET-MAD and D3, 16 runs (196 atoms): 325 to 859 s each on 4 vCPUs (AMD EPYC, Intel Xeon).", "r²SCAN+rVV10 relaxation of the stack in our DFT code, 16 runs (196 atoms): 58 to 157 s each on 16 vCPUs (AMD EPYC, Intel Xeon)."]}